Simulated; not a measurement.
{"formula": "Na3AgSn2O6", "space_group": "C2/m", "property": "effective masses", "method": {"name": "r²SCAN without spin–orbit coupling or phonons, as the bare bands' conductivity masses, averaged over each edge's carriers at 300 K", "program": "The DFT code and BoltzTraP2 26.3.1"}, "notes": ["A carrier's mass is the harmonic mean over directions.", "The distance to the next band is the least at one k-point, among the states within 0.1 eV of the edge.", "Spin–orbit coupling on its heavy atoms can change the masses markedly.", "The remaining notes are on the crystal's structure and ground state.", "r²SCAN puts Cu's and Ag's filled d levels too high, so such a compound's gap is typically 0.8 to 1.5 eV too narrow, and can close."], "caution": "Some of these results are doubtful; see the notes after them.", "values": {"electron_mass_mₑ": 0.32, "electron_masses_by_direction_mₑ": {"along a": 0.29, "along b": 0.3, "normal to the ab plane": 0.39}, "electron_density_of_states_mass_mₑ": 0.32, "effective_density_of_conduction_states_at_300_K_per_cm3": 4.5e+18, "conduction_bottom_at": "Γ", "distance_to_the_next_conduction_band_eV": 4.05, "hole_mass_mₑ": 9.1, "hole_masses_by_direction_mₑ": {"along b": 5.7, "at 15° from [101]": 8.7, "at 14° from [10−1]": 25}, "hole_density_of_states_mass_mₑ": 12, "effective_density_of_valence_states_at_300_K_per_cm3": 1.1e+21, "valence_top_at": "Γ", "distance_to_the_next_valence_band_eV": 0.0}, "structure": {"cell": {"a": 5.632, "b": 9.703, "c": 5.8, "beta": 109.77}, "sites": [["Na", "2a", 0, 0, 0], ["Na", "4g", 0, 0.346, 0], ["Ag", "2d", 0, 0.5, 0.5], ["Sn", "4h", 0, 0.1677, 0.5], ["O", "4i", 0.1914, 0, 0.7166], ["O", "8j", 0.2327, 0.1914, 0.2848]], "relaxed_in": "r²SCAN", "starting_structure": "a calculated one, made by putting other elements into a structure from the Materials Project or the Crystallography Open Database and relaxing it with the learned potential PET-OMat"}, "ground_state": {"method": "r²SCAN", "program": "dft", "energy_above_hull_meV_per_atom": 40, "magnetic_order": "none"}, "notes_on_the_results": {"notes": ["The gap of these bands, 1.27 eV, is well under HSE06's with spin–orbit coupling, 2.36, so a light band's mass is probably too light."], "on_the_method": {"known_error": "We have no test on bands as narrow as its holes', whose masses depend strongly on the functional, and whose real carriers often hop as small polarons."}}, "run_times": {"this_property": ["r²SCAN single point with band energies (12 atoms, 63 k-points, bands at 107 k-points): 16 s on 4 vCPUs (Intel Xeon).", "r²SCAN single point with band energies, 4 runs (12 atoms, 63 k-points): from 8 s (bands at 280 k-points) to 12 s (bands at 320 k-points) on 16 vCPUs (Intel Xeon), summing to 39 s.", "BoltzTraP2, band interpolation and Boltzmann transport (12 atoms, 3 bands, 552 irreducible k-points): 7 s on 4 vCPUs (Intel Xeon).", "Together these used 12 vCPU-minutes."]}}